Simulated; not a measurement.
{"formula": "ScNiBi", "space_group": "F-43m", "property": "surface energy and band edges", "of": {"face": "(1 1 0)", "termination": "ScNiBi, with ScNiBi at 2.20 Å beneath it as cut"}, "method": {"name": "r²SCAN on a slab, with HSE06 for the band edges that are marked so", "program": "dft", "known_error": "In our tests on ten faces, ionisation energies were on average 0.4 eV off in HSE06 and 0.8 in r²SCAN, and up to 1.1 and 1.7 too low (MgO), and seven faces' affinities 0.3 and 0.4 eV off on average, and up to 0.9 and 1.2; the surface energy is untested."}, "notes": ["The slab has no spin, so any moment that Ni would take up at the face is left out.", "The cut breaks 14.7 Sc–Bi (3.10 Å), 7.3 Ni–Bi (2.69 Å) and 7.3 Sc–Ni (2.69 Å) bonds per nm², for the two new faces together.", "The slab is bare and stoichiometric. A learned potential (PET-OMat) chose its cut and starting positions, from which r²SCAN relaxed it, with its middle held. A reconstruction may have been missed.", "The remaining notes are on the crystal's structure and ground state.", "Without spin–orbit coupling, the gap in r²SCAN of a compound of Pb, Bi or Po can be far wider than the real one, as it is in PbTe and Bi₂Te₃."], "structure": {"cell": {"a": 6.21}, "sites": [["Sc", "4a", 0, 0, 0], ["Ni", "4c", 0.25, 0.25, 0.25], ["Bi", "4b", 0.5, 0.5, 0.5]], "relaxed_in": "r²SCAN", "starting_structure": "a calculated one from the Materials Project", "slab": {"atoms": 30, "thickness_A": 22.0, "surface_cell": {"a": 4.39, "b": 6.21, "gamma": 90.0}}}, "values": {"surface_energy_J_per_m2": 1.28, "ionisation_energy_eV": 3.82, "electron_affinity_eV": 3.56, "ionisation_energy_hse06_eV": 3.77, "electron_affinity_hse06_eV": 3.51, "gap_at_face_eV": 0.26, "tensile_surface_stress_averaged_over_directions_N_per_m": 1.1, "outer_atoms_move_out_from_slab_middle_A": {"Sc": -0.16, "Ni": -0.21, "Bi": 0.21}}, "ground_state": {"method": "r²SCAN", "program": "dft", "energy_above_hull_meV_per_atom": 0, "magnetic_order": "none"}, "notes_on_the_results": {"notes": ["The values leave out spin–orbit coupling, which takes the crystal's gap from 0.26 to 0.21 eV, and can move both band edges."]}, "run_times": {"this_property": ["The learned potential PET-OMat, first guess at the structure, which DFT may not use (3 atoms): 8 s on 4 vCPUs (Intel Xeon).", "The learned potential PET-OMat, screening and relaxations of candidate slabs, 3 runs (at most 128 atoms): from 24 s (1 face) to 65 s (7 faces) on 16 vCPUs, summing to 1.9 min.", "r²SCAN relaxation in a fixed cell, 10 runs (cell with vacuum): from 11 s (12 atoms, 81 k-points, 3 steps) to 66 s (42 atoms, 36 k-points, 4 steps) on 16 vCPUs (AMD EPYC), summing to 5.2 min.", "r²SCAN relaxation in a fixed cell (12 atoms, 36 k-points, cell with vacuum, 4 steps): 27 s on 4 vCPUs (AMD EPYC).", "r²SCAN single point, 14 runs: from 11 s (3 atoms, 490 k-points) to 75 s (21 atoms, 35 k-points, cell with vacuum) on 4 vCPUs (AMD EPYC), summing to 8.7 min.", "r²SCAN single point, 8 runs (cell with vacuum): from 25 s (18 atoms, 169 k-points) to 94 s (42 atoms, 81 k-points) on 16 vCPUs (AMD EPYC), summing to 5.8 min.", "r²SCAN single point with band energies, 2 runs (cell with vacuum): 54 s (30 atoms, 35 k-points, bands at 26 k-points) and 1.7 min (42 atoms, 81 k-points, bands at 16 k-points) on 16 vCPUs (AMD EPYC).", "r²SCAN single point with band energies, 2 runs (3 atoms, bands at 1 k-point): 6 s (6×6×6 k-mesh) and 6 s (7×7×7 k-mesh) on 4 vCPUs (AMD EPYC).", "HSE06 single point with band energies (3 atoms, 6×6×6 k-mesh, bands at 1 k-point): 12 s on 16 vCPUs (AMD EPYC).", "HSE06 single point, 4 runs (cell with vacuum): from 2.0 min (12 atoms, 25 k-points) to 41 min (30 atoms, 16 k-points) on 16 vCPUs (AMD EPYC), summing to 53 min.", "Together these used 19 vCPU-hours.", "These runs were for 4 cuts of its faces together."]}}